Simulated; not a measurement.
{"formula": "Y4Mg3Ni", "space_group": "P4/mmm", "property": "orbital make-up of the electronic states", "method": {"name": "r²SCAN, with Löwdin's projections of the states", "program": "our DFT code", "known_error": "In our tests on 61 crystals, our DFT code and VASP agreed within 0.05 eV on a centre and 1 point on a share nine times in ten, but another choice of orbitals often changes a share by 10 to 60% of itself, and typically moves a centre by 0.1 eV, or by 0.3 for an early metal's d and 0.7 for a metal's p."}, "notes": ["Our DFT code projects the states on free atoms' orbitals, made orthogonal by Löwdin's method, and our own script averages over energy, so counts and shares are approximate.", "A shell's centre is the mean energy of the middle 80% of its filled states, over all its element's atoms, and its marks are the means around their 10% and 90% points. Its count includes its share of the bonds, so a formally empty shell has one too.", "Energies are from the Fermi level, and states are counted down to −12 eV, or −17 for Y 4d. A shell may have gaps between its marks, so its centre is a mean and needn't be a level. Weight in a distant band can pull a mark far out, and the centre too.", "Densities of states are of both spins, and are converged to about 5%, except beside narrow peaks and in dips. Those at the Fermi level are averaged over about 0.1 eV, so beside a steep edge they take in its tail.", "The rest of the states lies in shells that aren't named, such as most elements' outer s, or in no orbital, as between the atoms. Most metals' empty p shells aren't projected on, so their neighbours' counts and shares take in part of that weight.", "The d shell of Y is wide enough to take in part of the neighbours' states, so its weight in the filled states and at the Fermi level can be too high."], "caution": "The crystal's structure or ground state is in some doubt; see the notes after the results.", "structure": {"cell": {"a": 3.565, "c": 15.973}, "sites": [["Y", "2g", 0, 0, 0.1319], ["Y", "2g", 0, 0, 0.4009], ["Mg", "1c", 0.5, 0.5, 0], ["Mg", "2h", 0.5, 0.5, 0.2635], ["Ni", "1d", 0.5, 0.5, 0.5]], "relaxed_in": "r²SCAN", "starting_structure": "a calculated one from the Alexandria database"}, "values": {"filled_shells": {"Y 4d": {"electrons_per_atom": 2.4, "centre_eV": -1.36, "lower_mark_eV": -3.0, "upper_mark_eV": -0.2}, "Ni 3d": {"electrons_per_atom": 8.9, "centre_eV": -1.73, "lower_mark_eV": -2.2, "upper_mark_eV": -1.0}}, "states_at_the_fermi_level_per_eV_per_atom": 0.78, "mean_states_per_eV_per_atom_in_ranges_from_the_fermi_level": {"−1.5 to 0 eV": 0.82, "−0.3 to 0 eV": 0.88, "0 to 0.3 eV": 0.7, "0 to 1.5 eV": 0.87}, "shares_at_the_fermi_level_percent": {"Y 4d": 69, "Ni 3d": 7, "the rest": 24}, "states_at_the_fermi_level_per_eV_per_atom_of_its_element": {"Y 4d": 1.08, "Ni 3d": 0.47}}, "ground_state": {"method": "r²SCAN", "program": "our DFT code", "energy_above_hull_meV_per_atom": 37, "magnetic_order": "ferromagnetic", "kind_of_order_is_decided_in_this_method": false}, "notes_on_the_results": {"notes": ["Within 1.5 eV of the Fermi level the density of states, per eV and atom and averaged over about 0.1 eV, is highest (1.31) at +1.30 eV. Within 1.5 eV of the Fermi level it is lowest (0.57) at −1.25 eV.", "The remaining notes are on the crystal's structure and ground state.", "The magnetic order is undecided, since the lowest states are too close to rank with confidence. DFT often gives a metal weak moments that the real one lacks, so this one's may not be real."]}, "run_times": {"this_property": ["Our DFT code, r²SCAN single point with density of states (8 atoms, 300 k-points, 1,620-point k-mesh for the density of states, spin-polarised): 62 s on 16 vCPUs (Intel Xeon)."]}}